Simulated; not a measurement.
{"formula": "Sc4In3Al", "space_group": "P4/mmm", "property": "magnetic ground state among collinear orders", "method": {"name": "r²SCAN", "program": "dft", "known_error": "On metals with no moment on V to Ni or in an f shell in our tests, it told rightly whether a magnet has a net moment or is an antiferromagnet in 4 of 7, gave moments to 7 of 18 that have no magnetic order, and made weak magnets' moments several times too large. Its competing phases and elements may have used any of our builds. Put on one zero, their energies agreed within 0.13 meV per atom in nine of ten, but about one magnetic run in fifty ended in another state."}, "notes": ["The moments are spins alone, and a site's is that within a sphere whose radius is about 0.4 of its atom's shortest bond.", "A label such as Sc1 counts that element's sites, in the structure's order.", "r²SCAN can give a metal moments that are too large, or that the real one lacks, and can choose the wrong order."], "caution": "Some of these results are doubtful; see the notes after them.", "values": {"magnetic_order": "antiferromagnetic", "kind_of_order_is_decided_in_this_method": false, "net_moment_μB_per_formula_unit": 0.0, "site_moments_μB": {"Sc1": [0.41, -0.41], "Sc2": [0.27, -0.27]}, "list_of_orders": [{"order": "the ground state's order (spins opposed in all of the Sc2–Sc2 pairs at 4.01 Å, all of the Sc1–Sc2 pairs at 4.45 Å and 1/5 of the Sc1–Sc1 pairs at 4.45 Å)", "energy_meV_per_magnetic_atom": -5.4}, {"order": "spins opposed in all of the Sc2–Sc2 pairs at 4.01 Å, all of the Sc1–Sc2 pairs at 4.45 Å and none of the Sc1–Sc1 pairs at 4.45 Å", "energy_meV_per_magnetic_atom": -4.0}, {"order": "spins opposed in all of the Sc2–Sc2 pairs at 4.01 Å, half of the Sc1–Sc2 pairs at 4.45 Å and none of the Sc1–Sc1 pairs at 4.45 Å", "energy_meV_per_magnetic_atom": -3.6}, {"order": "spins opposed in none of the Sc2–Sc2 pairs at 4.01 Å, all of the Sc1–Sc2 pairs at 4.45 Å and none of the Sc1–Sc1 pairs at 4.45 Å", "energy_meV_per_magnetic_atom": 0}]}, "structure": {"cell": {"a": 3.157, "c": 17.278}, "sites": [["Sc", "2g", 0, 0, 0.128], ["Sc", "2g", 0, 0, 0.3845], ["In", "1c", 0.5, 0.5, 0], ["In", "2h", 0.5, 0.5, 0.2551], ["Al", "1d", 0.5, 0.5, 0.5]], "relaxed_in": "r²SCAN", "starting_structure": "a calculated one from the Alexandria database"}, "ground_state": {"method": "r²SCAN", "program": "dft", "energy_above_hull_meV_per_atom": 6}, "notes_on_the_results": {"notes": ["By their coarse meshes of k-points, the list's energies can be several meV off.", "The magnetic order is undecided, since the lowest states are too close to rank with confidence. One of them has a net moment of 1.0 μB per formula unit, and the values are for another. Spins are parallel out to 3.16 Å, and opposed in all of the Sc2–Sc2 pairs at 3.99 Å and in all of the Sc1–Sc1 pairs at 4.42 Å. The spins form alternating (001) layers, 4.0 to 4.4 Å apart.", "This is the lowest state found from 27 collinear starts. The list's distances and energies, per Sc, are from rougher runs with fewer k-points, on the structure relaxed from parallel spins. With the two compared states relaxed and with the full k-points, this state lies 5.6 meV per Sc below the state that parallel spins led to. Some spins of a parallel start turned over by themselves, so there is no relaxed parallel state to compare with. The list leaves out further states, from −2.4 up."]}}